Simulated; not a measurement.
{"formula": "Ac2SiI2", "space_group": "R-3m", "property": "lattice thermal conductivity", "of": {"temperature_K": 600}, "method": {"name": "the phonons' Boltzmann equation with three-phonon, four-phonon and isotope scattering, and wave-like tunnelling between branches, on forces from r²SCAN+rVV10", "program": "The DFT code, phono3py 4.13 and FourPhonon 1.3, with our own scripts for the force constants", "known_error": "In our test of r²SCAN+rVV10 near 300 K on 14 crystals of layers or chains, and none of molecules, it was typically a factor of 1.4 from the measured value, and mostly too high."}, "notes": ["The crystal is taken as perfectly ordered, and any mixing of its elements on one kind of site, as in a solid solution, would usually lower the conductivity, and greatly if their masses differ widely.", "The conductivity is a mean over directions, for the perfect lattice as it is at 0 K, whether or not that survives to this temperature.", "The force constants were fitted to the forces in 114 randomly displaced supercells, with Born charges found by perturbation theory with r²SCAN.", "Across weak bonds the value is the least sure: in three layered crystals, other random supercells moved it by 11 to 24%, and the ratio of the best direction to the worst by up to 37%.", "The strongest bonds set the cubic forces' share, which says little of a loosely held atom.", "The carriers' medians are weighted by the heat that each mode carries, and that of the free path needn't be the product of the other two. These medians follow whichever modes still carry the heat, so more scattering can raise them.", "The carriers' speed along a direction is only its part that way, and the figures that name no direction are of the mean.", "Branches are counted from the lowest at each wavevector.", "The phonons' mesh has 2,601 wavevectors, and a listed mode's share of the heat is that of all its equivalent wavevectors together. The modes nearest Γ also stand for the longer waves that the mesh misses, so their shares, and those of the lowest frequencies, depend on the mesh. The four-phonon rates are sampled at random, so the lifetime and share of a mode that is scattered mostly that way can be far off.", "Tunnelling between branches is in the conductivity, and is left out of the shares of the heat and of the medians.", "Ac is taken as one isotope, and the defects that radioactive decay leaves in a real crystal, which lower its conductivity, are left out.", "Wavevectors q are in the reciprocal axes of the conventional cell.", "The vibrations are calculated without spin–orbit coupling, which can shift them with such heavy atoms."], "caution": "Some of these results are doubtful; see the notes after them.", "structure": {"cell": {"a": 4.644, "c": 33.037}, "sites": [["Ac", "6c", 0, 0, 0.3856], ["Si", "3a", 0, 0, 0], ["I", "6c", 0, 0, 0.2168]], "relaxed_in": "r²SCAN+rVV10", "starting_structure": "a calculated one from the Alexandria database"}, "values": {"conductivity_W_per_m_K": 1.3, "conductivity_by_axis_W_per_m_K": {"a": 1.8, "b": 1.8, "c": 0.33}, "isotopically_pure_conductivity_W_per_m_K": 1.3, "conductivity_in_100_nm_grains_W_per_m_K": 1.0, "conductivity_by_axis_within_one_100_nm_grain_W_per_m_K": {"a": 1.4, "b": 1.4, "c": 0.25}, "frequency_below_which_heat_is_carried_in_100_nm_grains_cm-1": {"50%": 37, "90%": 95}, "percent_of_heat_by_the_lowest_three_branches_in_100_nm_grains": 75, "lattice_thermal_diffusivity_mm2_per_s": 1.3, "isochoric_heat_capacity_MJ_per_m3_K": 1.0, "heat_carriers": {"median_free_path_nm": 17, "median_speed_km_per_s": 1.4, "median_lifetime_ps": 11, "percent_of_heat_capacity_that_carries_half_the_heat": 3.0}, "heat_carriers_along_the_best_direction": {"median_speed_km_per_s": 1.2, "median_lifetime_ps": 11, "percent_of_heat_capacity_that_carries_half_the_heat": 2.0}, "heat_carriers_along_the_worst_direction": {"median_speed_km_per_s": 0.69, "median_lifetime_ps": 24, "percent_of_heat_capacity_that_carries_half_the_heat": 0.31}, "frequency_below_which_heat_is_carried_cm-1": {"50%": 33, "90%": 86}, "percent_of_heat_by_frequency_cm-1": {"0 to 20": 27, "20 to 40": 36, "40 to 60": 21, "60 to 80": 6, "80 to 100": 4, "100 to 120": 3, "over 120": 4}, "percent_of_heat_by_branch": {"1": 27, "2": 25, "3": 27, "4": 3, "5": 2, "6": 3, "7 to 15": 12}, "modes_that_carry_the_most_heat": [{"branch": 3, "at": "q = (1/17, 0, 0)", "equivalent_wavevectors": 6, "frequency_cm-1": 15, "speed_km_per_s": 3.0, "lifetime_ps": 42, "percent_of_heat": 3.1}, {"branch": 3, "at": "q = (1/17, 0, 1/3)", "equivalent_wavevectors": 6, "frequency_cm-1": 15, "speed_km_per_s": 2.8, "lifetime_ps": 55, "percent_of_heat": 2.8}, {"branch": 2, "at": "q = (0, 1/17, 1/3)", "equivalent_wavevectors": 6, "frequency_cm-1": 8, "speed_km_per_s": 1.6, "lifetime_ps": 120, "percent_of_heat": 2.0}, {"branch": 2, "at": "q = (1/17, 0, 0)", "equivalent_wavevectors": 6, "frequency_cm-1": 9, "speed_km_per_s": 1.8, "lifetime_ps": 66, "percent_of_heat": 1.8}, {"branch": 3, "at": "q = (0, 1/17, 1/3)", "equivalent_wavevectors": 6, "frequency_cm-1": 17, "speed_km_per_s": 2.9, "lifetime_ps": 25, "percent_of_heat": 1.3}, {"branch": 3, "at": "q = (1/17, 1/17, 1/3)", "equivalent_wavevectors": 12, "frequency_cm-1": 26, "speed_km_per_s": 2.7, "lifetime_ps": 16, "percent_of_heat": 1.2}, {"branch": 3, "at": "q = (0, 0, 1/3)", "equivalent_wavevectors": 2, "frequency_cm-1": 7, "speed_km_per_s": 2.1, "lifetime_ps": 110, "percent_of_heat": 0.8}, {"branch": 3, "at": "q = (1/17, 1/17, 2/3)", "equivalent_wavevectors": 12, "frequency_cm-1": 26, "speed_km_per_s": 2.4, "lifetime_ps": 14, "percent_of_heat": 0.8}], "heat_capacity_weighted_anharmonic_linewidth_percent_of_frequency": 4.9, "cubic_forces_at_classical_thermal_displacements_percent_of_harmonic": 30, "four_phonon_percent_of_heat_carrying_phonons_scattering": 18, "tunnelling_percent_of_conductivity": 6}, "ground_state": {"method": "r²SCAN+rVV10", "program": "dft", "energy_above_hull_meV_per_atom": 0, "magnetic_order": "none"}, "notes_on_the_results": {"notes": ["The conductivity would be 30% higher without four-phonon scattering, and 3% lower in the relaxation-time approximation.", "Our own correction for the longest sound waves, which phono3py's mesh samples poorly, gives 6% of the conductivity.", "The grains' walls are taken to scatter every phonon. The conductivity in grains includes 0.07 W/(m K) of tunnelling, which was calculated again with the walls' scattering added to the modes' widths. The values by axis within one grain include tunnelling.", "Tunnelling isn't calculated again for the mean values without four-phonon scattering and with one isotope of each element, but is held at 0.07 W/(m K).", "By the fitted force constants, the lowest optical mode at Γ is 50 cm⁻¹, moving the atoms mostly perpendicular to c, with 61% of its kinetic energy on I and 39% on Ac; and the lowest mode of the waves that double the cell, at q = (0, 0, 3/2), is 12 cm⁻¹, moving the atoms mostly perpendicular to c, with 66% of its kinetic energy on Ac and 30% on I. Under 40 cm⁻¹ the fit can be off by tens of cm⁻¹, and can hide a weak instability. A mode can be low because its atoms are heavy, so these shares needn't show which atom is held most loosely.", "At 600 K its phonons are strongly damped. Heat then also shifts their frequencies, which is left out, and can change the value by a third or more.", "A separate calculation of its harmonic spectrum, by frozen waves, found no imaginary mode at its own wavevectors.", "The remaining notes are on the crystal's structure and ground state.", "The crystal's relaxation moved far from the starting structure.", "The crystal's relaxation began in space group C2/m with 5 atoms in the primitive cell, and ended within 0.03 Å of the higher symmetry of space group R-3m.", "At its size, the gap in r²SCAN+rVV10 is typically 20 to 40% too narrow, by our tests, and can be under half the real one."]}, "run_times": {"this_property": ["Drawing of randomly displaced supercells: 1 s on 4 vCPUs (Intel Xeon).", "r²SCAN+rVV10 single point, 80 runs: from 39 s (25 atoms, 8 k-points) to 2.5 min (30 atoms, 12 k-points) on 16 vCPUs, summing to 2.1 h.", "r²SCAN+rVV10 single point, 38 runs (20 atoms): from 3.0 min to 5.2 min (both of those: 8 k-points) on 4 vCPUs (Intel Xeon), summing to 2.4 h.", "r²SCAN DFPT permittivity and Born charges with their ground state (5 atoms, 192 k-points, 1,536-point k-mesh for the field's response in a reduced basis): 14 min on 16 vCPUs (Intel Xeon).", "phono3py and FourPhonon, phonon Boltzmann transport with three-phonon scattering and randomly sampled four-phonon processes, after a fit of force constants to given forces (5 atoms, 2,601 three-phonon q-points): 4.2 min on 16 vCPUs (AMD EPYC).", "Together these used 48 vCPU-hours."]}}